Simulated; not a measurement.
{"formula": "Nb4Ru", "space_group": "C2/m", "property": "relaxed structure and formation energy", "method": {"name": "r²SCAN", "program": "dft", "known_error": "On alloys and other crystals with few anions or none in our tests, it missed measured formation enthalpies by 0.05 eV per atom and volumes by 1.5% on average. Its competing phases and elements may have used any of our builds. Put on one zero, their energies agreed within 0.13 meV per atom in nine of ten, but about one magnetic run in fifty ended in another state."}, "notes": ["A learned potential took the relaxation's first steps, and DFT finished it. No distortion of lower symmetry was looked for, except any that an order of spins or orbitals brings, so the crystal may be unstable against one.", "The hull is built from a list of measured and predicted phases of these elements, in the same method. Most of those were relaxed by a learned potential and then loosely by DFT, which in a few left the potential's cell as it was.", "In our tests the cohesive energies of 22 transition metals missed by 0.4 eV per atom on average, and a compound carries its elements' errors in proportion.", "The states at the Fermi level are averaged over about 0.1 eV.", "A label such as Nb1 counts that element's sites, in the structure's order.", "The formation energy is relative to bcc Nb and hcp Ru.", "Our list of phases has no other structure of this formula, so none was compared."], "values": {"formation_energy_eV_per_atom": -0.146, "energy_above_hull_meV_per_atom": 59, "cohesive_energy_eV_per_atom": 6.55, "band_gap_eV": 0.0, "states_at_fermi_level_per_eV_per_atom": 0.71, "unenhanced_sommerfeld_coefficient_mJ_per_K2_per_mol_of_atoms": 1.68, "density_g_per_cm3": 9.23, "volume_Å3_per_atom": 17.01, "magnetic_order": "none", "dimensions_of_bonding": 3, "is_polar": false, "nearest_neighbours_Å": {"Nb–Nb": 2.67, "Nb–Ru": 2.75}, "neighbours": {"Nb1": "2 Ru at 2.75 and 3.26 Å and 12 Nb at 2.77 to 3.29 Å", "Nb2": "10 Nb at 2.67 to 3.29 Å and 4 Ru (2 at 2.75 and 2 at 3.22 Å)", "Ru": "12 Nb (6 at 2.75, 4 at 3.22 and 2 at 3.26 Å) and 2 Ru at 2.92 Å"}, "lowest_mixture_of_other_formulas": [{"formula": "Nb3Ru", "space_group": "P4/mmm", "share_of_atoms": 0.6, "formation_energy_eV_per_atom": -0.247, "structure_is_from": "OQMD"}, {"formula": "Nb7Ru", "space_group": "I4/mmm", "share_of_atoms": 0.4, "formation_energy_eV_per_atom": -0.143, "structure_is_from": "Alexandria"}], "energy_above_that_mixture_meV_per_atom": 59}, "measured": ["Measured on Nb0.8Ru0.2 (alloy, Im-3m): Sommerfeld coefficient 1.9 mJ/(K²·mol of atoms)."], "structure": {"cell": {"a": 13.124, "b": 4.491, "c": 2.915, "beta": 98.06}, "sites": [["Nb", "4i", 0.199, 0, 0.8076], ["Nb", "4i", 0.4038, 0, 0.6024], ["Ru", "2a", 0, 0, 0]], "relaxed_in": "r²SCAN", "before_relaxation": {"source": "a calculated one from the Alexandria database", "space_group": "C2/m", "cell": {"a": 13.247, "b": 4.533, "c": 2.906, "beta": 98.05}, "sites": [["Nb", "4i", 0.1991, 0, 0.8077], ["Nb", "4i", 0.4034, 0, 0.6016], ["Ru", "2a", 0, 0, 0]]}}, "notes_on_the_results": {"notes": ["The relaxed crystal is itself among the listed phases, one from Alexandria.", "No lower state came from starting with parallel or opposed spins."]}, "run_times": {"relaxation_and_ground_state": ["The learned potential PET-MAD, first guess at the structure, which DFT may not use (5 atoms): 11 s on 4 vCPUs (Intel Xeon).", "r²SCAN single point, 13 runs: from 5 s (5 atoms, 400 k-points, light settings) to 70 s (10 atoms, 240 k-points, spin-polarised, light settings) on 4 vCPUs, summing to 4.8 min.", "r²SCAN relaxation (5 atoms, 480 k-points, 6 steps): 32 s on 4 vCPUs (Intel Xeon Platinum 8175M).", "r²SCAN single point with band energies (5 atoms, 504 k-points, bands at 671 k-points): 25 s on 4 vCPUs (Intel Xeon 6975P-C).", "Together these used 24 vCPU-minutes."]}}